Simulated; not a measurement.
{"formula": "ZrPt", "space_group": "Cmcm", "property": "relaxed structure and ground state", "method": {"name": "r²SCAN", "program": "ABINIT 10.8.3", "in_general": "The crystal is relaxed with density functional theory in ABINIT, a plane-wave PAW code, using r²SCAN, a meta-GGA functional, with spin. DFT starts from a learned potential's guess (PET-MAD or PET-OMat) where that lies near the starting structure, and from the starting structure too where the guess goes far. A few collinear magnetic orders are tried wherever a moment survives, and the relaxation keeps the starting symmetry unless such an order lowers it. All this is at 0 K, for perfectly ordered crystals, without zero-point energy, spin–orbit coupling, a Hubbard U or long-range dispersion forces. ABINIT's PAW files are the JTH set, which was made with PBE."}, "values": {"volume_Å3_per_atom": 19.14, "density_g_per_cm3": 12.42, "formation_energy_eV_per_atom": -1.223, "band_gap_eV": 0.0, "magnetic_order": "none"}, "structure": {"cell": {"a": 3.442, "b": 10.399, "c": 4.279}, "sites": [["Zr", "4c", 0, 0.1411, 0.25], ["Pt", "4c", 0, 0.4074, 0.25]], "relaxed_in": "r²SCAN", "starting_structure": "a calculated one from the Materials Project", "before_relaxation": {"space_group": "Cmcm", "cell": {"a": 3.433, "b": 10.407, "c": 4.282}, "sites": [["Zr", "4c", 0, 0.1413, 0.25], ["Pt", "4c", 0, 0.4077, 0.25]]}}, "notes_on_the_results": {"notes": ["Relaxed ZrPt: space group Cmcm, 4 atoms in the primitive cell, 19.14 Å³ per atom, 12.42 g/cm³", "Neighbours: Zr has 7 Pt (1 at 2.77, 4 at 2.79 and 2 at 2.98 Å) and 8 Zr (2 at 3.44, 4 at 3.56 and 2 at 3.63 Å). Pt has 7 Zr (1 at 2.77, 4 at 2.79 and 2 at 2.98 Å) and 2 Pt at 2.88 Å.", "Formation energy: −1.223 eV per atom, from ω-Zr (space group P6/mmm, lower in r²SCAN than its usual form) and fcc Pt (space group Fm-3m).", "Magnetism: no moments. No lower state came from starting with parallel spins.", "Band gap (r²SCAN): none, so it is a metal. The density of states at the Fermi level, averaged over about 0.1 eV, is 0.37 per eV per atom."]}, "run_times": {"this_calculation": ["ABINIT, r²SCAN single point, 3 runs (4 atoms, light settings): from 65 s (270 k-points) to 3.1 min (270 k-points, spin-polarised) on 16 vCPUs, summing to 5.8 min.", "The learned potential PET-OMat, finite-difference Hessian to precondition DFT's relaxation, 2 runs (4 atoms): 8 to 12 s each on 4 vCPUs (AMD EPYC).", "ABINIT, r²SCAN relaxation, 2 runs (4 atoms): 3.7 min (240 k-points, 3 steps) and 5.3 min (1,536 k-points, 2 steps) on 16 vCPUs (Intel Xeon).", "ABINIT, r²SCAN single point with band energies (4 atoms, 576 k-points, bands at 262 k-points): 2.7 min on 16 vCPUs (Intel Xeon).", "Together these used 4.7 vCPU-hours."]}}